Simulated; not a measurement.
{"formula": "NbV2Pd8", "space_group": "C2/m", "property": "altermagnetism and spin splitting", "method": {"name": "r²SCAN", "program": "dft", "known_error": "Its classing of a given order agreed with a second analysis for all 137 antiferromagnets in our tests, so it is as sure as the calculated order and structure."}, "notes": ["In the calculated order, spins are opposed in half of the V–V pairs at 2.91 Å and in all at 3.91 Å. The real crystal's pattern can be another.", "The remaining notes are on the crystal's structure and ground state.", "r²SCAN can give a metal moments that are too large, or that the real one lacks, and can choose the wrong order."], "caution": "The crystal's structure or ground state is in some doubt; see the notes after the results.", "structure": {"cell": {"a": 14.042, "b": 3.912, "c": 6.23, "beta": 106.85}, "sites": [["Nb", "2a", 0, 0, 0], ["V", "4i", 0.2782, 0, 0.3571], ["Pd", "4i", 0.0991, 0, 0.4539], ["Pd", "4i", 0.1815, 0, 0.9167], ["Pd", "4i", 0.3598, 0, 0.809], ["Pd", "4i", 0.4555, 0, 0.2694]], "relaxed_in": "r²SCAN", "starting_structure": "a calculated one from the Alexandria database"}, "values": {"is_altermagnet": false, "largest_spin_moment_within_a_sphere_μB": 1.74}, "ground_state": {"method": "r²SCAN", "program": "dft", "energy_above_hull_meV_per_atom": 34, "magnetic_order": "antiferromagnetic"}, "notes_on_the_results": {"notes": ["It isn't an altermagnet, since a translation takes one spin's atoms to the other's, which makes the two spins' bands the same at every k-point. None of the orders that were searched is one.", "The remaining notes are on the crystal's structure and ground state.", "A non-collinear magnetic order, of which none was calculated, is likely to be lower.", "In its magnetic order, a distortion shifts atoms by up to 0.02 Å, which is averaged out in the structure that is given."]}}